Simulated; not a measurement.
{"formula": "Cu2GeS3", "space_group": "Imm2", "property": "Seebeck coefficient against doping and temperature", "of": {"carriers": "electrons"}, "method": {"name": "Boltzmann equation at a constant relaxation time, on HSE06's bands with spin–orbit coupling, as our own script fitted them to its levels and r²SCAN's", "program": "The DFT code and BoltzTraP2 26.3.1", "known_error": "In our tests on five undoped semimetals at 300 K, it had the wrong sign in two, and missed the measured coefficients by 8 to 79 μV/K, while it gave another, Fe₂VAl, a false gap of about 1 eV. In our tests on 16 doped crystals with gaps under 1 eV in r²SCAN, it missed 66 measured coefficients by 20 μV/K in the median, and nine in ten by under 70."}, "notes": ["BoltzTraP2 interpolated the bands from 311 k-points that symmetry leaves distinct, and misses further points near the edges by about 1 meV.", "Each mass is that of one parabolic band with as many electrons and the same conductivity or Seebeck coefficient. Those are of the electrons alone, and count the undoped crystal's own among them.", "The values without an axis are for grains of all orientations side by side.", "While one sign of carrier conducts, the coefficient depends on how the relaxation time changes with energy, and not on its length. The second set of values has scattering in proportion to the density of states, which in doped crystals missed measurements by more, nearly always falling short, and sometimes had the wrong sign.", "Doping only moves the Fermi level in the static crystal's bands, which is crude at 10²¹ per cm³. Phonon drag and polarons are left out, and whether the crystal can be so doped or so heated isn't calculated.", "The remaining notes are on the crystal's structure and ground state.", "r²SCAN puts Cu's and Ag's filled d levels too high, so such a compound's gap is typically 0.6 to 1.1 eV too narrow, and can close."], "caution": "Some of these results are doubtful; see the notes after them.", "structure": {"cell": {"a": 3.748, "b": 11.104, "c": 5.277}, "sites": [["Cu", "4d", 0, 0.3334, 0], ["Ge", "2a", 0, 0, 0.0305], ["S", "2b", 0, 0.5, 0.2591], ["S", "4d", 0, 0.1678, 0.2563]], "relaxed_in": "r²SCAN", "starting_structure": "a calculated one from the Materials Project"}, "values": {"net_doping_per_cm3": [1e+18, 1e+19, 1e+20, 1e+21], "seebeck_coefficient_microvolt_per_K": {"300 K": [-451, -258, -104, -31], "600 K": [-542, -364, -185, -60], "900 K": [-238, -394, -239, -84]}, "seebeck_coefficient_with_scattering_by_density_of_states_microvolt_per_K": {"300 K": [-388, -198, -52, -24], "600 K": [-475, -288, -112, -40], "900 K": [-308, -332, -165, -58]}, "seebeck_coefficient_by_axis_microvolt_per_K": {"a": {"300 K": [-457, -264, -111, -35], "600 K": [-552, -377, -199, -68], "900 K": [-241, -408, -254, -94]}, "b": {"300 K": [-441, -248, -89, -10], "600 K": [-530, -336, -153, -20], "900 K": [-446, -378, -195, -31]}, "c": {"300 K": [-445, -252, -93, -19], "600 K": [-516, -343, -161, -34], "900 K": [-97, -345, -206, -46]}}, "conductivity_over_relaxation_time_1e18_per_ohm_m_s": {"300 K": [0.087, 0.86, 7.9, 56], "600 K": [0.08, 0.77, 7.2, 54], "900 K": [0.27, 0.74, 6.6, 52]}, "conductivity_over_relaxation_time_by_axis_1e18_per_ohm_m_s": {"a": {"300 K": [0.16, 1.6, 15, 130], "600 K": [0.15, 1.5, 15, 130], "900 K": [0.57, 1.5, 14, 130]}, "b": {"300 K": [0.053, 0.52, 4.3, 15], "600 K": [0.042, 0.41, 3.5, 14], "900 K": [0.095, 0.33, 2.8, 13]}, "c": {"300 K": [0.052, 0.51, 4.4, 19], "600 K": [0.043, 0.41, 3.6, 18], "900 K": [0.15, 0.36, 3.0, 16]}}, "undoped_seebeck_coefficient_microvolt_per_K": {"600 K": -201, "900 K": -157}, "undoped_seebeck_coefficient_with_scattering_by_density_of_states_microvolt_per_K": {"600 K": -400, "900 K": -266}, "undoped_seebeck_coefficient_by_axis_microvolt_per_K": {"a": {"600 K": -158, "900 K": -157}, "b": {"600 K": -667, "900 K": -441}, "c": {"600 K": -76, "900 K": -3}}, "undoped_conductivity_over_relaxation_time_1e18_per_ohm_m_s": {"600 K": 0.017, "900 K": 0.25}, "undoped_conductivity_over_relaxation_time_by_axis_1e18_per_ohm_m_s": {"a": {"600 K": 0.035, "900 K": 0.53}, "b": {"600 K": 0.0061, "900 K": 0.078}, "c": {"600 K": 0.01, "900 K": 0.14}}, "undoped_carriers_of_each_sign_per_cm3": {"600 K": 1.4e+17, "900 K": 2.4e+18}, "fermi_level_above_the_conduction_band_bottom_eV": {"300 K": [-0.07, 0.0, 0.1, 0.33], "600 K": [-0.2, -0.08, 0.07, 0.33], "900 K": [-0.28, -0.18, 0.02, 0.32]}, "conductivity_mass_in_electron_masses": {"300 K": [0.32, 0.33, 0.36, 0.51], "600 K": [0.36, 0.37, 0.39, 0.52], "900 K": [0.41, 0.41, 0.43, 0.54]}, "seebeck_mass_in_electron_masses": {"300 K": [0.72, 0.73, 0.81, 1.0], "600 K": [0.84, 0.84, 0.91, 1.0], "900 K": [0.92, 0.93, 0.96, 0.98]}, "highest_power_factor_over_relaxation_time_1e10_W_per_m_K2_s": {"300 K": 9.4, "600 K": 29, "900 K": 48}, "doping_at_that_power_factor_per_cm3": {"300 K": 4e+20, "600 K": 3e+20, "900 K": 4e+20}, "seebeck_coefficient_at_that_power_factor_microvolt_per_K": {"300 K": -58, "600 K": -116, "900 K": -147}, "with_a_coefficient_of_at_least_100_microvolt_per_K": {"highest_power_factor_over_relaxation_time_1e10_W_per_m_K2_s": {"300 K": 8.5}, "doping_at_that_power_factor_per_cm3": {"300 K": 1e+20}, "seebeck_coefficient_at_that_power_factor_microvolt_per_K": {"300 K": -100}}, "gap_of_these_bands_eV": 0.65}, "ground_state": {"method": "r²SCAN", "program": "dft", "energy_above_hull_meV_per_atom": 11, "magnetic_order": "none"}, "notes_on_the_results": {"notes": ["The bands are r²SCAN's, corrected by a fit to HSE06's own levels at 61 k-points. Near the edges the fit misses a point that is left out of it by about 6 meV, on average.", "The bands have a gap of 0.65 eV, against an overlap of 0.03 eV in r²SCAN with spin–orbit coupling.", "Within 0.3 eV of their bottom, the conduction bands have minima at a point near k = (0, 1, 0.28) (2 valleys) and at Γ (one valley, 0.01 eV higher). Here k is in the reciprocal axes of the conventional cell. Valleys with a barrier of under 15 meV between them count as one.", "If the real crystal has a gap, even HSE06 may leave it too narrow or closed, since the structure was relaxed without one, which can move the bonds that set it.", "The undoped crystal's own electrons and holes change the coefficient by 10 μV/K or more up to 10¹⁸ per cm³ at 600 K and up to 10¹⁹ at 900 K, and the second set's often at heavier doping and lower temperature too. Those values hang on the gap, and on giving electrons and holes the same relaxation time.", "The undoped values hang on the gap, and the coefficient above all on the assumption that electrons and holes have the same relaxation time. At 300 K the gap is too wide for the sums to give them.", "The highest power factor is sought among the dopings of 10¹⁷ to 10²¹ per cm³ that give the coefficient the carriers' own sign, and leave the Fermi level within 0.5 eV of the gap. At 300 K its coefficient is under 100 μV/K in size, so the carriers' own conduction of heat would leave a poor thermoelectric."]}, "run_times": {"this_property": ["r²SCAN+SOC single point with band energies, 6 runs (6 atoms, 480 k-points): from 18 s (bands at 26 k-points) to 39 s (bands at 123 k-points) on 16 vCPUs (AMD EPYC), summing to 2.7 min.", "Gaussian-process model of a hybrid's correction to the bands, 3 runs: 2 to 3 s each on 4 vCPUs (AMD EPYC), summing to 8 s.", "HSE06+SOC single point with band energies, 2 runs (6 atoms, 48 k-points, light settings): 2.9 min (bands at 20 k-points) and 4.8 min (bands at 26 k-points) on 16 vCPUs (AMD EPYC).", "BoltzTraP2, band interpolation and Boltzmann transport (6 atoms, 8 bands, 311 irreducible k-points): 23 s on 4 vCPUs (AMD EPYC).", "BoltzTraP2, band interpolation and search for valleys (6 atoms, 8 bands, 311 irreducible k-points): 24 s on 4 vCPUs (AMD EPYC).", "Together these used 2.8 vCPU-hours."]}}